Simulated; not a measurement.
{"material": "amorphous Ga₀.₇Ti₀.₃O₁N₀.₄₃ on monolayer MoS₂", "family": "amorphous insulators on monolayer channels", "design": {"channel": "MoS2", "host": "Ga", "guest": "Ti", "share": 0.3, "nitrogen": 0.3}, "what": "one periodic stack of amorphous Ga₀.₇Ti₀.₃O₁N₀.₄₃ and monolayer MoS₂, with two interfaces", "formula": "Ga38Mo12Ti16H8N24O57S24", "method": "A stack is periodic, with one perfect trigonal prismatic sheet of 12 formula units between the two faces of a film of the insulator. The film was melted and quenched alone by the learned potential PET-MAD, with every mass set to 25 u, and four hydrogens on each face, which extra anions balance (two H₂O in an oxide). Restraints kept it within 21 Å, the anions apart, and each hydrogen on an anion near its face. That potential, with D3's dispersion, laid the sheet on the film and set the stack's height. Then r²SCAN+rVV10 relaxed its atoms for up to about eight steps at Γ, and r²SCAN at one other k-point lined up the sheet and the film's middle by the potentials at their atoms. The insulator's edges are medians over 6 cells of the glass alone, which PET-MAD quenched and r²SCAN relaxed. They are from PBE0 with 1/ε∞ of exact exchange, in one snapshot of PET-MAD's zero-point and 300 K vibrations. The sheet is cut from the 2H crystal, as r²SCAN+rVV10 relaxes that. Its edges are the free sheet's in HSE06, each moved as spin–orbit coupling moves r²SCAN's. The code is our DFT code, but for the crystal, the spin–orbit shifts and the glass's ε∞, which are VASP's.", "check_against_measurements": {"summary": "This method failed its check, against 20 barriers for holes by photoemission on MoS₂ and WS₂ of one or more layers. A change of insulator was 1.31 eV off (root mean square), where 0.5 was allowed and predicting no change gives 1.28. The values were 1.0 eV off, and the worst, one each of TiO₂ and ZnO, 2.5 eV. Three changes of channel on silica were 0.95 eV off, against 0.57. Six conduction edges by internal photoemission were from 0.4 eV too low to 1.4 eV too high. These figures are from before hydrogen was tethered to the anions in the melt. The channel's gap, which the barrier for electrons subtracts, is unchecked, as are the density, the permittivity and the bonds.", "properties": {}}, "caveats": ["The barriers rest on the dipoles of the film's faces, which the potential and the assumed amount of hydrogen set, and the standard errors leave that out. The potential feels no long-range field, and nothing keeps a film unpolarised. So a stack's barriers are for the film's middle, between faces whose own can differ by 2 eV. An insulator that is grown on a sheet may meet it quite differently, and its screening of the sheet's gap isn't included.", "A stack has a gap if r²SCAN gives it over 0.3 eV at its one k-point. The others are averaged in, and the mean is unsound if they are the majority.", "By our own rule, a cell is partly crystallised if its cations' strongest Bragg peak is over half a perfect crystal's. Glassy ones have 0.15 to 0.4 of it, and some lie between.", "The hybrid's gaps of these glasses can miss those of real films by about 2 eV either way. Silica's is 9.9 eV against a measured 8.9 (Afanas'ev and Stesmans, 2000).", "The quick quench leaves defects in some films, such as molecules of water, or silicon with under four anions."], "this_stack": {"electron_barrier_ev": 0.214, "hole_barrier_ev": 1.862, "r2scan_gap_at_one_k_point_ev": 1.972}, "mean_of_all_stacks": {"electron_barrier_ev": 0.887, "hole_barrier_ev": 1.184, "percent_with_a_gap": 87.5}, "partly_crystallised": false, "strongest_bragg_peak_of_the_cations": 0.219, "closest_pair_across_without_hydrogen": {"atoms": "S–O", "angstrom": 2.86}, "hydrogens_on_no_anion": 0, "oxygens_with_two_or_more_hydrogens": 1, "quench_ps": 15.3, "structure_from_learned_potential": {"lattice_angstrom": [[11.0, 0.0, 0.0], [-5.5, 9.526, 0.0], [0.0, 0.0, 26.344]], "sites_fractional": [["Mo", 0.1654, 0.6666, 0.0619], ["S", 0.8327, 0.3342, 0.0023], ["S", 0.8296, 0.3344, 0.1193], ["Mo", 0.3314, 0.9993, 0.0618], ["S", 0.9997, 0.6677, 0.0027], ["S", 0.9984, 0.6658, 0.1209], ["Mo", 0.1667, 0.1663, 0.0633], ["S", 0.8325, 0.8332, 0.0032], ["S", 0.8315, 0.8322, 0.1213], ["Mo", 0.332, 0.4997, 0.0621], ["S", 0.0011, 0.1646, 0.005], ["S", 0.9982, 0.1665, 0.1219], ["Mo", 0.4981, 0.8329, 0.0615], ["S", 0.1654, 0.4993, 0.0031], ["S", 0.1654, 0.5006, 0.1211], ["Mo", 0.4983, 0.3336, 0.0616], ["S", 0.1649, 0.0002, 0.0035], ["S", 0.1658, 0.9987, 0.1216], ["Mo", 0.6652, 0.6663, 0.0618], ["S", 0.3306, 0.3326, 0.0034], ["S", 0.3338, 0.3349, 0.1215], ["Mo", 0.8318, 0.9989, 0.0625], ["S", 0.4983, 0.6659, 0.0029], ["S", 0.4989, 0.6674, 0.1208], ["Mo", 0.6646, 0.1667, 0.0608], ["S", 0.3315, 0.8329, 0.0027], ["S", 0.3322, 0.8335, 0.1207], ["Mo", 0.8317, 0.5008, 0.0611], ["S", 0.4971, 0.1665, 0.0023], ["S", 0.4988, 0.1671, 0.1204], ["Mo", 0.9988, 0.8328, 0.0623], ["S", 0.6645, 0.5002, 0.0024], ["S", 0.6653, 0.5, 0.1205], ["Mo", 0.9985, 0.333, 0.0621], ["S", 0.6663, 0.9993, 0.0025], ["S", 0.6637, 0.0007, 0.1202], ["O", 0.8732, 0.625, 0.596], ["Ga", 0.0464, 0.9528, 0.3261], ["O", 0.9171, 0.5634, 0.2747], ["O", 0.0162, 0.8441, 0.6628], ["Ga", 0.5189, 0.0808, 0.4328], ["O", 0.4015, 0.3061, 0.5543], ["Ga", 0.3617, 0.455, 0.5349], ["N", 0.8107, 0.7848, 0.7985], ["O", 0.4835, 0.9755, 0.7506], ["Ga", 0.886, 0.685, 0.7686], ["O", 0.6778, 0.2866, 0.2948], ["O", 0.4953, 0.9905, 0.2785], ["O", 0.9753, 0.4473, 0.4498], ["O", 0.8187, 0.4919, 0.5164], ["Ga", 0.1259, 0.9109, 0.6063], ["Ga", 0.3992, 0.8373, 0.7002], ["Ga", 0.0947, 0.718, 0.2925], ["O", 0.6159, 0.281, 0.4564], ["Ti", 0.2228, 0.6469, 0.5916], ["Ga", 0.6648, 0.2478, 0.6765], ["N", 0.6147, 0.3035, 0.7402], ["Ga", 0.8665, 0.3685, 0.2786], ["Ti", 0.0434, 0.4881, 0.3772], ["Ga", 0.4668, 0.2733, 0.4928], ["O", 0.28, 0.9023, 0.6832], ["O", 0.2366, 0.5276, 0.403], ["O", 0.0424, 0.7559, 0.4921], ["O", 0.0155, 0.2249, 0.4162], ["Ga", 0.4864, 0.5954, 0.657], ["O", 0.874, 0.547, 0.8123], ["Ga", 0.9463, 0.529, 0.6817], ["O", 0.864, 0.3163, 0.818], ["O", 0.5513, 0.7535, 0.2865], ["Ga", 0.7995, 0.5657, 0.3266], ["Ga", 0.9112, 0.189, 0.846], ["Ga", 0.2174, 0.2242, 0.7909], ["Ga", 0.7854, 0.4457, 0.4449], ["Ga", 0.3975, 0.2479, 0.6212], ["O", 0.2573, 0.7314, 0.2548], ["O", 0.5995, 0.4162, 0.8439], ["N", 0.0742, 0.9678, 0.4047], ["O", 0.8435, 0.476, 0.3771], ["O", 0.7607, 0.1637, 0.7059], ["O", 0.8808, 0.2856, 0.2205], ["Ti", 0.8673, 0.6849, 0.5325], ["Ga", 0.9052, 0.787, 0.4108], ["N", 0.704, 0.8957, 0.7316], ["N", 0.5043, 0.163, 0.635], ["O", 0.3282, 0.3537, 0.8441], ["O", 0.9753, 0.8826, 0.5625], ["Ga", 0.9004, 0.0024, 0.5648], ["O", 0.5342, 0.0463, 0.5423], ["Ti", 0.6703, 0.9234, 0.4034], ["O", 0.0801, 0.7947, 0.7648], ["O", 0.4881, 0.4546, 0.4755], ["O", 0.4709, 0.8786, 0.4058], ["O", 0.1231, 0.6627, 0.3544], ["O", 0.2051, 0.1048, 0.6308], ["N", 0.0388, 0.4927, 0.7365], ["Ti", 0.3809, 0.7032, 0.4347], ["O", 0.2608, 0.7446, 0.4732], ["Ga", 0.2731, 0.095, 0.4077], ["O", 0.1285, 0.6083, 0.6493], ["Ga", 0.9718, 0.0404, 0.4435], ["Ga", 0.6714, 0.0356, 0.7592], ["O", 0.5722, 0.1604, 0.8236], ["Ti", 0.4524, 0.9955, 0.6035], ["O", 0.3368, 0.461, 0.3034], ["O", 0.7834, 0.621, 0.4436], ["O", 0.0233, 0.0214, 0.7257], ["N", 0.3531, 0.0708, 0.4699], ["N", 0.7537, 0.0237, 0.3446], ["N", 0.8388, 0.3651, 0.6384], ["O", 0.7058, 0.9303, 0.5518], ["Ga", 0.7041, 0.0781, 0.5195], ["N", 0.1039, 0.3151, 0.6675], ["Ga", 0.4532, 0.1313, 0.7652], ["Ga", 0.7078, 0.3582, 0.8084], ["Ga", 0.2293, 0.3595, 0.4244], ["Ga", 0.0676, 0.1273, 0.666], ["N", 0.3066, 0.2738, 0.3868], ["N", 0.7907, 0.8688, 0.4327], ["Ga", 0.2448, 0.895, 0.5037], ["Ga", 0.3236, 0.5158, 0.8194], ["Ga", 0.6214, 0.7256, 0.774], ["O", 0.7008, 0.6828, 0.5271], ["N", 0.6705, 0.7374, 0.6316], ["Ti", 0.5003, 0.1506, 0.3044], ["N", 0.254, 0.8624, 0.5755], ["N", 0.0759, 0.1321, 0.3107], ["Ti", 0.6381, 0.9466, 0.2847], ["Ga", 0.8258, 0.7104, 0.6488], ["Ti", 0.5079, 0.5987, 0.3243], ["O", 0.5348, 0.6758, 0.3922], ["Ti", 0.0136, 0.4945, 0.8049], ["O", 0.4425, 0.1053, 0.3723], ["O", 0.3652, 0.653, 0.6956], ["O", 0.2437, 0.398, 0.76], ["O", 0.4814, 0.4156, 0.6562], ["N", 0.2768, 0.1074, 0.7613], ["O", 0.9269, 0.2213, 0.9123], ["O", 0.7539, 0.0157, 0.2327], ["Ga", 0.6106, 0.4588, 0.7125], ["O", 0.0325, 0.1404, 0.8135], ["O", 0.1642, 0.5178, 0.8403], ["O", 0.4797, 0.6814, 0.8179], ["O", 0.5313, 0.9101, 0.644], ["N", 0.3934, 0.5945, 0.5873], ["N", 0.2044, 0.3844, 0.4941], ["Ti", 0.2702, 0.2701, 0.3156], ["Ga", 0.8796, 0.4228, 0.5699], ["N", 0.8874, 0.0612, 0.6319], ["O", 0.6836, 0.0708, 0.449], ["Ga", 0.9474, 0.175, 0.3409], ["N", 0.9856, 0.3573, 0.3266], ["Ti", 0.1847, 0.4732, 0.7084], ["Ga", 0.5812, 0.7384, 0.5613], ["N", 0.0785, 0.5239, 0.5525], ["O", 0.6227, 0.5312, 0.3181], ["O", 0.3772, 0.2054, 0.2849], ["Ga", 0.9091, 0.2412, 0.6542], ["O", 0.1452, 0.8976, 0.2872], ["O", 0.7663, 0.0316, 0.8165], ["N", 0.4962, 0.7081, 0.4874], ["O", 0.5501, 0.5797, 0.7282], ["N", 0.9719, 0.1108, 0.5073], ["Ti", 0.0107, 0.2913, 0.4915], ["Ti", 0.8787, 0.9642, 0.7761], ["O", 0.8492, 0.2551, 0.5364], ["Ti", 0.6108, 0.6462, 0.4583], ["Ga", 0.0792, 0.6049, 0.4902], ["O", 0.8926, 0.7599, 0.341], ["Ga", 0.7129, 0.9135, 0.6603], ["Ti", 0.1549, 0.9354, 0.7217], ["N", 0.8149, 0.5896, 0.7034], ["H", 0.3373, 0.8278, 0.2611], ["H", 0.9776, 0.3152, 0.2136], ["H", 0.2893, 0.6676, 0.2654], ["H", 0.8056, 0.1185, 0.2241], ["H", 0.6577, 0.5112, 0.8555], ["H", 0.0108, 0.3087, 0.9199], ["H", 0.5407, 0.1281, 0.8577], ["H", 0.4263, 0.3719, 0.8467]]}, "structure_after_r2scan": {"lattice_angstrom": [[11.0, 0.0, 0.0], [-5.5, 9.526, 0.0], [0.0, 0.0, 26.344]], "sites_fractional": [["Mo", 0.1742, 0.7119, 0.0725], ["S", 0.842, 0.3793, 0.0122], ["S", 0.8399, 0.381, 0.1303], ["Mo", 0.341, 0.0451, 0.0724], ["S", 0.009, 0.7135, 0.0128], ["S", 0.0071, 0.7117, 0.1316], ["Mo", 0.176, 0.212, 0.0731], ["S", 0.8411, 0.879, 0.0132], ["S", 0.8408, 0.8783, 0.1318], ["Mo", 0.3408, 0.5452, 0.0728], ["S", 0.0094, 0.2116, 0.0147], ["S", 0.0088, 0.2117, 0.1315], ["Mo", 0.5076, 0.8788, 0.0722], ["S", 0.1743, 0.5448, 0.0133], ["S", 0.1732, 0.5447, 0.1321], ["Mo", 0.508, 0.379, 0.0723], ["S", 0.1747, 0.0458, 0.0133], ["S", 0.1749, 0.0445, 0.1322], ["Mo", 0.6742, 0.7122, 0.0724], ["S", 0.3408, 0.3788, 0.0134], ["S", 0.3426, 0.3793, 0.1322], ["Mo", 0.8407, 0.0449, 0.0727], ["S", 0.5069, 0.7114, 0.0132], ["S", 0.5079, 0.7126, 0.1319], ["Mo", 0.6746, 0.2128, 0.0715], ["S", 0.3407, 0.8784, 0.0131], ["S", 0.3411, 0.8786, 0.1317], ["Mo", 0.8412, 0.5464, 0.0714], ["S", 0.5068, 0.212, 0.0128], ["S", 0.5086, 0.2122, 0.1314], ["Mo", 0.0079, 0.8791, 0.0725], ["S", 0.6736, 0.5459, 0.0126], ["S", 0.6751, 0.5457, 0.1314], ["Mo", 0.0073, 0.3788, 0.0725], ["S", 0.6749, 0.0451, 0.0127], ["S", 0.6733, 0.0467, 0.1308], ["O", 0.8736, 0.6158, 0.5923], ["Ga", 0.034, 0.9328, 0.3203], ["O", 0.9048, 0.5414, 0.2706], ["O", 0.0179, 0.8326, 0.6586], ["Ga", 0.5188, 0.0988, 0.4343], ["O", 0.3821, 0.2881, 0.5554], ["Ga", 0.3532, 0.4438, 0.5343], ["N", 0.8186, 0.7808, 0.795], ["O", 0.4886, 0.9721, 0.749], ["Ga", 0.8931, 0.6804, 0.7649], ["O", 0.6664, 0.2631, 0.295], ["O", 0.4802, 0.9651, 0.2778], ["O", 0.9739, 0.4395, 0.447], ["O", 0.8146, 0.4799, 0.5149], ["Ga", 0.1229, 0.8983, 0.601], ["Ga", 0.4075, 0.8321, 0.6993], ["Ga", 0.0824, 0.6981, 0.2869], ["O", 0.6093, 0.2853, 0.4556], ["Ti", 0.226, 0.6431, 0.5899], ["Ga", 0.6704, 0.2452, 0.675], ["N", 0.6194, 0.2992, 0.7387], ["Ga", 0.854, 0.3472, 0.2763], ["Ti", 0.0361, 0.4786, 0.3736], ["Ga", 0.4551, 0.2683, 0.4937], ["O", 0.2897, 0.8963, 0.6783], ["O", 0.2248, 0.5105, 0.3977], ["O", 0.046, 0.7447, 0.4903], ["O", 0.0078, 0.2099, 0.4133], ["Ga", 0.4895, 0.5904, 0.6552], ["O", 0.8806, 0.5427, 0.8089], ["Ga", 0.9476, 0.5199, 0.6792], ["O", 0.8631, 0.3068, 0.8171], ["O", 0.5439, 0.7293, 0.292], ["Ga", 0.7892, 0.547, 0.3225], ["Ga", 0.9162, 0.1814, 0.8441], ["Ga", 0.2219, 0.2192, 0.7857], ["Ga", 0.7865, 0.4406, 0.4437], ["Ga", 0.3955, 0.2403, 0.6218], ["O", 0.2462, 0.708, 0.2516], ["O", 0.6064, 0.4191, 0.8404], ["N", 0.067, 0.9488, 0.3995], ["O", 0.8364, 0.4645, 0.375], ["O", 0.7648, 0.1587, 0.7034], ["O", 0.8601, 0.2493, 0.2214], ["Ti", 0.8661, 0.6745, 0.5281], ["Ga", 0.8961, 0.7713, 0.4052], ["N", 0.7056, 0.8894, 0.729], ["N", 0.506, 0.16, 0.6358], ["O", 0.3341, 0.3476, 0.839], ["O", 0.9734, 0.8729, 0.5586], ["Ga", 0.8996, 0.994, 0.561], ["O", 0.531, 0.0443, 0.5447], ["Ti", 0.6677, 0.9261, 0.4042], ["O", 0.0869, 0.7914, 0.7586], ["O", 0.482, 0.4482, 0.4804], ["O", 0.4794, 0.8336, 0.3857], ["O", 0.1133, 0.6527, 0.3504], ["O", 0.2061, 0.0897, 0.6309], ["N", 0.0369, 0.4789, 0.7341], ["Ti", 0.3799, 0.6835, 0.4266], ["O", 0.2675, 0.7413, 0.4649], ["Ga", 0.2635, 0.077, 0.4054], ["O", 0.1316, 0.5975, 0.6477], ["Ga", 0.9676, 0.0233, 0.4392], ["Ga", 0.6769, 0.0313, 0.7566], ["O", 0.5669, 0.1586, 0.8234], ["Ti", 0.4486, 0.9895, 0.6059], ["O", 0.3217, 0.4336, 0.2985], ["O", 0.7867, 0.6147, 0.4443], ["O", 0.0222, 0.0099, 0.7214], ["N", 0.3471, 0.0667, 0.4697], ["N", 0.7463, 0.0219, 0.3443], ["N", 0.8422, 0.3576, 0.6353], ["O", 0.7052, 0.9242, 0.5485], ["Ga", 0.6964, 0.072, 0.5205], ["N", 0.1076, 0.3082, 0.6634], ["Ga", 0.4562, 0.127, 0.7627], ["Ga", 0.7112, 0.3539, 0.8068], ["Ga", 0.2269, 0.3486, 0.4204], ["Ga", 0.0694, 0.1193, 0.6624], ["N", 0.2982, 0.2556, 0.3835], ["N", 0.7813, 0.8533, 0.4271], ["Ga", 0.2466, 0.8844, 0.5008], ["Ga", 0.3283, 0.5099, 0.8152], ["Ga", 0.6276, 0.7217, 0.772], ["O", 0.7018, 0.678, 0.5247], ["N", 0.6719, 0.7294, 0.6288], ["Ti", 0.4905, 0.1258, 0.3035], ["N", 0.255, 0.8518, 0.5729], ["N", 0.0636, 0.1132, 0.3071], ["Ti", 0.6213, 0.9197, 0.2885], ["Ga", 0.8264, 0.6995, 0.6449], ["Ti", 0.4935, 0.563, 0.3229], ["O", 0.5051, 0.602, 0.393], ["Ti", 0.0144, 0.4835, 0.8028], ["O", 0.4323, 0.0803, 0.3722], ["O", 0.369, 0.6474, 0.6932], ["O", 0.2473, 0.3932, 0.7554], ["O", 0.4822, 0.4104, 0.655], ["N", 0.2799, 0.1033, 0.7547], ["O", 0.939, 0.212, 0.9103], ["O", 0.7371, 0.9788, 0.2361], ["Ga", 0.6138, 0.4536, 0.7107], ["O", 0.0379, 0.1366, 0.809], ["O", 0.1676, 0.5079, 0.8364], ["O", 0.4832, 0.6764, 0.8148], ["O", 0.5363, 0.9062, 0.6423], ["N", 0.394, 0.5919, 0.5839], ["N", 0.2004, 0.3799, 0.4902], ["Ti", 0.2588, 0.2462, 0.3119], ["Ga", 0.8833, 0.4176, 0.5671], ["N", 0.8893, 0.0536, 0.6285], ["O", 0.6595, 0.0584, 0.4499], ["Ga", 0.9411, 0.1635, 0.3379], ["N", 0.9795, 0.3462, 0.3239], ["Ti", 0.186, 0.4667, 0.7042], ["Ga", 0.5842, 0.7317, 0.5588], ["N", 0.0823, 0.5233, 0.5503], ["O", 0.6098, 0.4993, 0.312], ["O", 0.3626, 0.1745, 0.2843], ["Ga", 0.9115, 0.2332, 0.651], ["O", 0.1282, 0.8759, 0.28], ["O", 0.7718, 0.0261, 0.8134], ["N", 0.5036, 0.7132, 0.4799], ["O", 0.5562, 0.5761, 0.7266], ["N", 0.973, 0.0976, 0.5029], ["Ti", 0.0069, 0.2763, 0.4862], ["Ti", 0.8845, 0.9593, 0.7726], ["O", 0.8514, 0.2471, 0.5324], ["Ti", 0.609, 0.6384, 0.4551], ["Ga", 0.0896, 0.5983, 0.4859], ["O", 0.8772, 0.7411, 0.336], ["Ga", 0.7167, 0.9058, 0.6579], ["Ti", 0.1603, 0.9299, 0.715], ["N", 0.8176, 0.5818, 0.7004], ["H", 0.3272, 0.8037, 0.2581], ["H", 0.9559, 0.2758, 0.2136], ["H", 0.2748, 0.642, 0.2628], ["H", 0.7873, 0.0814, 0.2273], ["H", 0.6645, 0.5126, 0.8537], ["H", 0.0337, 0.2843, 0.9181], ["H", 0.5289, 0.1313, 0.8571], ["H", 0.4329, 0.3679, 0.8429]]}, "definitions": "The barrier for holes is the channel's valence edge less the insulator's, and that for electrons is the insulator's conduction edge less the channel's. By our own rule, the glass's valence edge passes over one filled level for every 20 anions, which in oxides usually puts it 0.2 to 0.7 eV under the highest, and with nitrogen can put it further. Its conduction edge passes over up to as many empty levels that are spread over fewer than ten atoms.", "run_times": ["r²SCAN and HSE06 on the channel in our DFT code, 2 runs (3 to 12 atoms): 8 to 30 s each on 16 vCPUs (AMD EPYC, Intel Xeon).", "melt, quench and vibrations of the glass with PET-MAD, 6 runs (122 atoms): 1,941 to 3,144 s each on 4 vCPUs (AMD EPYC).", "r²SCAN relaxation of the glass in our DFT code, 6 runs (122 atoms): 311 to 630 s each on 16 vCPUs (AMD EPYC, Intel Xeon).", "levels of the glass in our DFT code, once with HSE06 and twice with dielectric-dependent PBE0, 6 runs (122 atoms): 480 to 1,030 s each on 16 vCPUs (AMD EPYC, Intel Xeon).", "melt and quench of the film with PET-MAD, 16 runs (143 atoms): 1,013 to 3,450 s each on 4 vCPUs (AMD EPYC, Intel Xeon).", "relaxation of the sheet on the film with PET-MAD and D3, 16 runs (179 atoms): 455 to 919 s each on 4 vCPUs (AMD EPYC).", "r²SCAN+rVV10 relaxation of the stack in our DFT code, 16 runs (179 atoms): 74 to 144 s each on 16 vCPUs (AMD EPYC, Intel Xeon)."]}